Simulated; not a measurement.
{"formula": "FeTi5(PO4)6", "space_group": "P1", "property": "band gap and magnetic moments under pressure", "method": {"name": "r²SCAN+U (U = 2.5 eV on Fe and 1.4 eV on Ti), from cells of slightly less and more volume with the shape and atoms relaxed, at 0 K", "program": "dft", "known_error": "In our tests of r²SCAN on nine mostly stiff crystals without moments, the gap's dE/d ln V was on average 1.0 eV from the measured one and its dE/dP 7 meV per GPa, though a soft crystal's error per GPa can be many times that, and those tests say nothing of a magnet's slopes."}, "notes": ["The remaining notes are on the crystal's structure and ground state.", "In our tests on oxides, the gap in r²SCAN with a U missed measured ones by 0.5 eV on average, and was about as often too wide as too narrow.", "r²SCAN+U can choose the wrong magnetic order, or give one to a crystal that really has none.", "With a U, an order of the d orbitals can distort a crystal far more than it really does."], "caution": "The crystal's structure or ground state is in some doubt; see the notes after the results.", "structure": {"cell": {"a": 8.395, "b": 8.453, "c": 8.456, "alpha": 61.64, "beta": 61.94, "gamma": 62.02}, "sites": [["Fe", "1a", 0, 0, 0], ["Ti", "1a", 0.142, 0.1471, 0.1423], ["Ti", "1a", 0.2863, 0.2923, 0.286], ["Ti", "1a", 0.4997, 0.5022, 0.4996], ["Ti", "1a", 0.6452, 0.6496, 0.644], ["Ti", "1a", 0.79, 0.7949, 0.7888], ["P", "1a", 0.0995, 0.6917, 0.3959], ["P", "1a", 0.1944, 0.6043, 0.8933], ["P", "1a", 0.3955, 0.1023, 0.6894], ["P", "1a", 0.5987, 0.8987, 0.191], ["P", "1a", 0.69, 0.4014, 0.1001], ["P", "1a", 0.895, 0.1972, 0.5988], ["O", "1a", 0.032, 0.6619, 0.8203], ["O", "1a", 0.049, 0.2025, 0.4003], ["O", "1a", 0.1039, 0.8852, 0.2426], ["O", "1a", 0.1298, 0.5394, 0.3291], ["O", "1a", 0.1744, 0.7504, 0.9582], ["O", "1a", 0.1951, 0.407, 0.049], ["O", "1a", 0.2444, 0.0998, 0.8847], ["O", "1a", 0.2554, 0.6276, 0.4796], ["O", "1a", 0.3287, 0.1349, 0.5354], ["O", "1a", 0.3921, 0.5738, 0.7357], ["O", "1a", 0.3993, 0.0534, 0.193], ["O", "1a", 0.4767, 0.2592, 0.6283], ["O", "1a", 0.539, 0.3309, 0.1306], ["O", "1a", 0.5529, 0.9057, 0.7124], ["O", "1a", 0.5681, 0.7408, 0.3872], ["O", "1a", 0.6258, 0.4817, 0.2567], ["O", "1a", 0.6557, 0.8284, 0.0285], ["O", "1a", 0.7149, 0.5572, 0.9032], ["O", "1a", 0.7375, 0.3943, 0.5686], ["O", "1a", 0.7456, 0.9657, 0.1699], ["O", "1a", 0.8225, 0.0357, 0.6529], ["O", "1a", 0.887, 0.2509, 0.1031], ["O", "1a", 0.9014, 0.7162, 0.5519], ["O", "1a", 0.9604, 0.173, 0.7473]], "relaxed_in": "r²SCAN+U (U = 2.5 eV on Fe and 1.4 eV on Ti)", "starting_structure": "a calculated one from the Alexandria database"}, "values": {"gap_slope_with_pressure_meV_per_GPa": null, "gap_slope_with_log_volume_eV": null, "least_direct_gap_slope_with_log_volume_eV": null, "log_moment_slope_with_log_volume": null, "hydrostatic_bulk_modulus_GPa": null}, "ground_state": {"method": "r²SCAN+U", "program": "dft", "energy_above_hull_meV_per_atom": 54, "band_gap_eV": 0.86, "magnetic_order": "antiferromagnetic"}, "notes_on_the_results": {"notes": ["Under pressure the cell has a strain that costs next to nothing, so no slope is given.", "The remaining notes are on the crystal's structure and ground state.", "The crystal's structure is within 0.1 Å of space group R3.", "The crystal's relaxation began in space group R3 with 36 atoms in the primitive cell, and didn't keep that symmetry."]}, "run_times": {"this_property": ["r²SCAN+U relaxation in a fixed cell, 7 runs (72 atoms, 60 k-points, spin-polarised): from 7.4 min (1 step) to 76 min (13 steps) on 16 vCPUs, summing to 4.6 h."]}}